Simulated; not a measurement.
{"formula": "Zr2Ni", "space_group": "I4/mcm", "property": "relaxed structure and ground state", "method": {"name": "RPBE", "program": "dft", "in_general": "The crystal is relaxed with density functional theory in a plane-wave PAW code, using RPBE, a GGA functional, with spin. DFT starts from a learned potential's guess (PET-MAD or PET-OMat) where that lies near the starting structure, and from the starting structure too where the guess goes far. A few collinear magnetic orders are tried wherever a moment survives, and the relaxation keeps the starting symmetry unless such an order lowers it. All this is at 0 K, for perfectly ordered crystals, without zero-point energy, spin–orbit coupling, a Hubbard U or long-range dispersion forces."}, "values": {"volume_Å3_per_atom": 18.92, "density_g_per_cm3": 7.05, "formation_energy_eV_per_atom": -0.323, "band_gap_eV": 0.0, "magnetic_order": "none"}, "structure": {"cell": {"a": 6.55, "c": 5.292}, "sites": [["Zr", "8h", 0.1635, 0.6635, 0], ["Ni", "4a", 0, 0, 0.25]], "relaxed_in": "RPBE", "starting_structure": "a measured one from the Crystallography Open Database", "before_relaxation": {"space_group": "I4/mcm", "cell": {"a": 6.487, "c": 5.266}, "sites": [["Zr", "8h", 0.1641, 0.6641, 0], ["Ni", "4a", 0, 0, 0.25]]}}, "measured": ["Measured at an unlisted temperature: a = 6.487 Å and c = 5.266 Å (Zeitschrift für Physikalische Chemie (Frankfurt Am Main) 163, 219, 1989; COD 1539772). The relaxed volume is 2.5% larger. In the measured cell, the relaxed fractional coordinates put every atom within 0.01 Å of its measured place."], "notes_on_the_results": {"notes": ["Relaxed Zr₂Ni: space group I4/mcm, 6 atoms in the primitive cell, 18.92 Å³ per atom, 7.05 g/cm³", "Neighbours: Zr has 4 Ni at 2.78 Å and 11 Zr at 3.03 to 3.47 Å. Ni has 2 Ni at 2.65 Å and 8 Zr at 2.78 Å.", "Formation energy: −0.323 eV per atom, from hcp Zr (space group P6_3/mmc) and ferromagnetic fcc Ni (space group Fm-3m).", "Magnetism: no moments. No lower state came from starting with parallel or opposed spins.", "Band gap (RPBE): none, so it is a metal. The density of states at the Fermi level, averaged over about 0.1 eV, is 1.14 per eV per atom."]}, "run_times": {"this_calculation": ["RPBE single point, 17 runs: from 3 s (6 atoms, 320 k-points, light settings) to 1.9 min (12 atoms, 160 k-points, spin-polarised, light settings) on 4 vCPUs (Intel Xeon), summing to 12 min.", "RPBE relaxation (6 atoms, 7×7×7 k-mesh, 7 steps): 36 s on 4 vCPUs (Intel Xeon).", "RPBE single point with band energies (6 atoms, 360 k-points, bands at 216 k-points): 19 s on 4 vCPUs (Intel Xeon).", "Together these used 51 vCPU-minutes."]}}